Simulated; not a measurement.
{"formula": "MgGaF5", "space_group": "C222_1", "property": "point defect", "of": {"defect": "Ga on Mg's site"}, "method": {"name": "DD-RSH-CAM supercell at one k-point, with the atoms held where r²SCAN left them after a search in PBEsol, and corrected for its size", "program": "VASP 6.6.1, with our DFT code for the band gap and the permittivities, and pydefect 0.10.1 for the correction"}, "notes": ["Charges from +1 to −1 were calculated, in a supercell of 84 atoms whose images lie 10.0 Å apart. There, at one mean-value k-point, away from Γ, VASP relaxed eleven defect structures with PBEsol, and then, with r²SCAN, the best at each charge that the defect held. A relaxation stops, often at its first step in the second functional, once it is predicted to gain under 4 meV more in the first or 8 meV in the second, and that gain is counted. One that runs out of steps may have up to 50 meV left. The size correction (after Kumagai and Oba) uses a static permittivity of 5.5 to 6.5 by axis.", "Only the nearest neighbours are listed, so longer bonds may be left out.", "In our tests on seven alkali halides, DD-RSH-CAM's gap was within 0.45 eV of the measured one in five, and 0.8 and 1.3 eV too wide in the two fluorides. So this gap may be too wide, and levels may lie nearer one edge or both than is given.", "The remaining notes are on the crystal's structure and ground state.", "The gap of a halide in r²SCAN is typically 25 to 35% too narrow, by our tests."], "structure": {"cell": {"a": 4.744, "b": 14.141, "c": 4.575}, "sites": [["Mg", "4b", 0, 0.1887, 0.25], ["Ga", "4b", 0, 0.4083, 0.25], ["F", "4a", 0.6626, 0, 0], ["F", "8c", 0.1716, 0.3026, 0.0338], ["F", "8c", 0.1953, 0.1018, 0.9973]], "relaxed_in": "r²SCAN", "starting_structure": "a calculated one, made by putting other elements into a structure from the Materials Project or the Crystallography Open Database and relaxing it with the learned potential PET-OMat"}, "values": {"host_band_gap_eV": 12.85, "stable_charges": [1, -1], "transition_levels": [{"charges": "+1/-1", "above_valence_band_eV": 10.28, "below_conduction_band_eV": 2.57}]}, "ground_state": {"method": "r²SCAN", "program": "our DFT code", "energy_above_hull_meV_per_atom": 17, "magnetic_order": "none"}, "notes_on_the_results": {"notes": ["VASP then ran DD-RSH-CAM on three of the defect's structures and on the perfect cell, with the atoms held. Those are the states that were stable in r²SCAN or might become so, and the hybrid hasn't tested any other charge. The valence-band top is the perfect cell's highest level, moved by r²SCAN's step from its k-point to the true top, and the gap of 12.8 eV is DD-RSH-CAM's by our DFT code. DD-RSH-CAM's share of exact exchange falls from 100% at short range to 47% at long range, which is the inverse of the crystal's electronic permittivity, and is half way between at 0.3 Å.", "As the Fermi level rises through the gap, the defect's charge goes from +1 to −1. (+1/−1) lies 10.28 eV above the valence-band top and 2.57 eV below the conduction-band bottom. It takes more than one electron at once (negative U), and there the charge 0 lies 0.37 eV higher.", "Counting from the valence-band top, the study from r²SCAN's energies, in HSE06's gap of 8.3 eV, has (+1/−1) at 6.94 eV. That puts (+1/−1) 1.39 eV below HSE06's conduction-band bottom.", "At a charge of +1, it has 6 F at 1.86 to 1.96 Å, where Mg had 6 F at 1.93 to 2.06 Å. At a charge of −1, it has 6 F at 2.14 to 2.53 Å, where Mg had 6 F at 1.93 to 2.06 Å."], "on_the_method": {"known_error": "This sort of defect wasn't checked systematically, but donors' levels deeper than 0.1 eV were 0.4 eV from measured ones on average, and anion vacancies' 0.2 eV."}}, "run_times": {"this_property": ["Our DFT code, r²SCAN DFPT permittivity and Born charges with their ground state (14 atoms, 75 k-points, further k-points of its own for the field's response): 9 s on 16 vCPUs (AMD EPYC).", "Our DFT code, RPA@r²SCAN dielectric matrix at one q-point with its ground state (14 atoms, 6 k-points, 640 empty bands, 150 eV screening cutoff): 28 s on 16 vCPUs (Intel Xeon).", "Our DFT code, DD-RSH-CAM single point (14 atoms, 36 k-points): 58 s on 16 vCPUs (Intel Xeon).", "Our DFT code, r²SCAN single point (14 atoms, 75 k-points): 11 s on 4 vCPUs (Intel Xeon).", "Our DFT code, HSE06 single point (14 atoms, 36 k-points): 16 s on 16 vCPUs (AMD EPYC).", "Our DFT code, r²SCAN single point with band energies (14 atoms, 144 k-points, bands at 4 k-points): 12 s on 4 vCPUs (AMD EPYC).", "Our DFT code, r²SCAN DFPT Γ-point phonons, permittivity and Born charges with their ground state (14 atoms, 75 k-points, further k-points of its own for the field's response): 27 s on 16 vCPUs (AMD EPYC).", "pydefect, finite-size charge corrections, 12 runs: 2 to 3 s each on 4 vCPUs (AMD EPYC), summing to 26 s.", "Its runs, timed or not, include those on the perfect crystal, and the semilocal search for the defect's structures."]}}